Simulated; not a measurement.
{"formula": "NdOs2", "space_group": "P6_3/mmc", "property": "Mössbauer parameters", "of": {"nucleus": "189Os"}, "method": {"name": "r²SCAN", "program": "our DFT code", "known_error": "These runs use's own PAW data, which differ from the ground state's."}, "notes": ["The parameters are for atoms at rest. Velocities are for the γ ray of 36.2 keV. The coupling is eQVzz, for the ground level's tabulated quadrupole moment Q of +860 mb (Stone, IAEA, INDC(NDS)-0833, 2021). A site's number counts its element's sites in the structure's order.", "The isomer shift is against a source of ¹⁸⁹Ir, from the density at the nucleus by a straight line that is fitted to the measured shifts of 5 sites. So few sites, none of them in an alloy, make the known error itself unsure, and three of them are complex ions, which we calculated in salts of our own choice. We haven't compared this nucleus's calculated couplings with measured ones. Any hyperfine field from the 4f moments of Nd is left out.", "Spin–orbit coupling is left out, which can move the gradients at and beside Os. In our tests it moved some heavy elements' by next to nothing, and Bi's in Bi₂Se₃ by over half.", "The remaining notes are on the crystal's structure and ground state.", "Nd is calculated as trivalent, with its 4f electrons held in the core, so their moment and levels are left out. Its PAW file is pslibrary's, regenerated with an added f projector that was set by agreement with VASP.", "The ground state's values with spin–orbit coupling are our DFT code's without it, plus the changes that VASP finds in r²SCAN, since our DFT code can't add it with our PAW files that hold 4f electrons in the core."], "caution": "The crystal's structure or ground state is in some doubt; see the notes after the results.", "structure": {"cell": {"a": 5.327, "c": 9.146}, "sites": [["Nd", "4f", "1/3", "2/3", 0.0648], ["Os", "2a", 0, 0, 0], ["Os", "6h", 0.8305, 0.661, 0.25]], "relaxed_in": "r²SCAN", "starting_structure": "a calculated one from the Materials Project"}, "values": {"sites": {"Os1": {"isomer_shift_mm_per_s": -1.07, "quadrupole_coupling_mm_per_s": -15.2, "Vzz_1e21_V_per_m2": -21.3, "asymmetry": 0, "Vzz_axis": "along c"}, "Os2": {"isomer_shift_mm_per_s": -1.54, "quadrupole_coupling_mm_per_s": -12.45, "Vzz_1e21_V_per_m2": -17.5, "asymmetry": 0.02, "Vzz_axis": "at right angles to c"}}, "mean_isomer_shift_mm_per_s": -1.42}, "ground_state": {"method": "r²SCAN", "program": "our DFT code", "energy_above_hull_meV_per_atom": 0, "magnetic_order_without_4f_moments": "none"}, "notes_on_the_results": {"notes": ["By Löwdin's projections in our DFT code, Os1's d orbitals hold 7.00 electrons, and dxy + dx²−y² − (dxz + dyz)/2 − dz² is +0.25, with z along the axis of Vzz; Os2's d orbitals hold 6.94 electrons, and dxy + dx²−y² − (dxz + dyz)/2 − dz² is +0.25, with z along the axis of Vzz. These counts move charge from anions to cations, so they compare only between sites with like neighbours, and to about 0.03 electron. A positive imbalance makes Vzz more positive, but uneven p orbitals, which aren't counted, often outweigh it.", "The remaining notes are on the crystal's structure and ground state.", "Learned potentials relaxed some other structures of this formula and put them higher, and DFT didn't calculate them, so one may still be lower."]}, "run_times": {"this_property": ["Our DFT code, r²SCAN single point with electric field gradients (12 atoms, 1,008 k-points): 83 s on 4 vCPUs (Intel Xeon).", "Our DFT code, r²SCAN single point with electric field gradients on a coarser k-mesh as a check (12 atoms, 600 k-points): 60 s on 4 vCPUs (Intel Xeon).", "Our DFT code, r²SCAN single point (12 atoms, 600 k-points): 34 s on 4 vCPUs (AMD EPYC).", "Together these used 12 vCPU-minutes."]}}